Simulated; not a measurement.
{"formula": "Sr3In7Ga4", "space_group": "C2/m", "property": "orbital make-up of the electronic states", "method": {"name": "r²SCAN, with Löwdin's projections of the states", "program": "our DFT code", "known_error": "In our tests on 61 crystals, our DFT code and VASP agreed within 0.05 eV on a centre and 1 point on a share nine times in ten, but another choice of orbitals often changes a share by 10 to 60% of itself, and typically moves a centre by 0.1 eV, or by 0.3 for an early metal's d and 0.7 for a metal's p."}, "notes": ["Our DFT code projects the states on free atoms' orbitals, made orthogonal by Löwdin's method, and our own script averages over energy, so counts and shares are approximate.", "A shell's centre is the mean energy of the middle 80% of its filled states, over all its element's atoms, and its marks are the means around their 10% and 90% points. Its count includes its share of the bonds, so a formally empty shell has one too.", "Energies are from the Fermi level, and states are counted down to −17 eV. A shell may have gaps between its marks, so its centre is a mean and needn't be a level. Weight in a distant band can pull a mark far out, and the centre too.", "Densities of states are of both spins, and are converged to about 5%, except beside narrow peaks and in dips. Those at the Fermi level are averaged over about 0.1 eV, so beside a steep edge they take in its tail.", "The rest of the states lies in shells that aren't named, such as most elements' outer s, or in no orbital, as between the atoms. Most metals' empty p shells aren't projected on, so their neighbours' counts and shares take in part of that weight.", "The empty d shell of Sr is projected on for the shares, and not for the counts.", "The d shell of Sr is wide enough to take in part of the neighbours' states, so its weight at the Fermi level can be too high.", "These states are calculated without spin–orbit coupling, which would split In 5p."], "values": {"filled_shells": {"In 5s": {"electrons_per_atom": 1.2, "centre_eV": -5.37, "lower_mark_eV": -8.8, "upper_mark_eV": -1.4}, "In 5p": {"electrons_per_atom": 2.1, "centre_eV": -3.14, "lower_mark_eV": -7.6, "upper_mark_eV": -0.7}, "Ga 4s": {"electrons_per_atom": 1.2, "centre_eV": -6.24, "lower_mark_eV": -9.0, "upper_mark_eV": -2.0}, "Ga 4p": {"electrons_per_atom": 2.4, "centre_eV": -2.86, "lower_mark_eV": -6.9, "upper_mark_eV": -0.6}}, "states_at_the_fermi_level_per_eV_per_atom": 0.34, "mean_states_per_eV_per_atom_in_ranges_from_the_fermi_level": {"−1.5 to 0 eV": 0.41, "−0.3 to 0 eV": 0.34, "0 to 0.3 eV": 0.32, "0 to 1.5 eV": 0.39}, "shares_at_the_fermi_level_percent": {"In 5p": 35, "Ga 4p": 22, "Sr 4d": 19, "In 5s": 15, "Ga 4s": 5, "the rest": 3}, "states_at_the_fermi_level_per_eV_per_atom_of_its_element": {"Sr 4d": 0.3, "In 5s": 0.1, "In 5p": 0.24, "Ga 4s": 0.055, "Ga 4p": 0.26}}, "structure": {"cell": {"a": 17.589, "b": 4.631, "c": 10.807, "beta": 125.2}, "sites": [["Sr", "2a", 0, 0, 0], ["Sr", "4i", 0.3155, 0, 0.3097], ["In", "2c", 0, 0, 0.5], ["In", "4i", 0.1631, 0, 0.4321], ["In", "4i", 0.325, 0, 0.9609], ["In", "4i", 0.4986, 0, 0.7134], ["Ga", "4i", 0.1373, 0, 0.8624], ["Ga", "4i", 0.3454, 0, 0.7266]], "relaxed_in": "r²SCAN", "starting_structure": "a calculated one from the Alexandria database"}, "ground_state": {"method": "r²SCAN", "program": "our DFT code", "energy_above_hull_meV_per_atom": 44, "magnetic_order": "none"}, "notes_on_the_results": {"notes": ["Within 1.5 eV of the Fermi level the density of states, per eV and atom and averaged over about 0.1 eV, is highest (0.56) at +1.25 eV. Within 1.5 eV of the Fermi level it is lowest (0.28) at +0.30 eV."]}, "run_times": {"this_property": ["Our DFT code, r²SCAN single point with density of states, 2 runs (14 atoms, 8×8×8 k-mesh, 16×16×16 k-mesh for the density of states): 3.7 to 4.3 min each on 16 vCPUs (AMD EPYC).", "Of these, the runs added for the analysis of the shells (methods run: r²SCAN) used 68 vCPU-minutes.", "Of these, the runs added for the analysis of the Fermi level (methods run: r²SCAN) used 59 vCPU-minutes.", "A calculation may also rest on runs that weren't added for it."]}}